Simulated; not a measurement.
{"formula": "GeSe2", "space_group": "Fdd2", "property": "pair of antisites", "of": {"defect": "Ge and Se on each other's sites", "ends_as": "another defect, in which an exchanged atom lies far from the site that it was given", "charge": 0}, "method": {"name": "r²SCAN+rVV10 supercell, relaxed in a fixed cell", "program": "dft", "known_error": "It wasn't checked against measurement; in seven tests a larger cell changed it by up to 0.34 eV, and may change it by more where the two atoms aren't neighbours or leave their sites."}, "notes": ["Two nearby atoms of unlike elements, from among Ge and Se, were exchanged in a supercell of 72 atoms that repeats every 12.4 Å, and all atoms were relaxed in the fixed cell.", "Only the neutral defect was calculated, though in a crystal with a gap a charged one may cost less.", "An element's sites are numbered in the order in which the structure lists them.", "The remaining notes are on the crystal's structure and ground state.", "The gap in r²SCAN+rVV10 is typically 20 to 30% too narrow, by our tests."], "caution": "Some of these results are doubtful; see the notes after them.", "structure": {"cell": {"a": 12.382, "b": 23.671, "c": 7.163}, "sites": [["Ge", "8a", 0, 0, 0], ["Ge", "16b", 0.1235, 0.1383, -0.0163], ["Se", "16b", 0.0484, 0.0746, 0.2051], ["Se", "16b", 0.0579, 0.1288, 0.6748], ["Se", "16b", 0.0866, 0.2306, 0.0891]], "relaxed_in": "r²SCAN+rVV10", "starting_structure": "a calculated one from the Materials Project"}, "values": {"energy_to_exchange_two_nearby_atoms_eV": 2.5}, "ground_state": {"method": "r²SCAN+rVV10", "program": "dft", "energy_above_hull_meV_per_atom": 11, "magnetic_order": "none"}, "notes_on_the_results": {"notes": ["The cheapest pair is Ge1–Se1 (2.37 Å), whose exchange takes 2.50 eV.", "The exchanged Ge ends 1.6 Å from the site that it was given, so the energy is that of what the swap turns into, and not of a plain pair of antisites. The distances that shorten by 0.4 Å or more, to under 3.6 Å, are 1 Ge–Se from 3.72 to 2.54 Å, 1 Ge–Se from 3.73 to 3.16 Å, 1 Se–Se from 3.90 to 3.23 Å, 1 Ge–Se from 3.92 to 3.28 Å, 1 Ge–Se from 3.90 to 3.39 Å, 1 Se–Se from 3.92 to 3.40 Å and 2 more, which may include new bonds. Besides, 5 Se and 2 Ge move by 0.7 to 1.6 Å.", "The crystal's gap in r²SCAN+rVV10 is 1.83 eV, and the swap leaves no level deep in it, and no free electrons or holes. Its filled levels lie up to about 0.2 eV above the valence band.", "A learned potential (PET-OMat) gave DFT its first guesses, and found no other low minimum by pushing the atoms around this pair, leaving aside any in which it goes back. Also relaxed: Ge2–Se3 (2.36 Å), 0.16 eV higher; Ge1–Se3 (2.37 Å) from a pushed guess, 0.21 eV higher; Ge2–Se2 (2.36 Å) from a pushed guess, 0.45 eV higher; Ge2–Se2 (2.36 Å) from its first guess, 0.67 eV higher; Ge1–Se3 (2.37 Å) from its first guess, 0.78 eV higher. Further pairs were relaxed only with that potential, which puts Ge1–Se2 (3.90 Å) and Ge2–Se1 (2.38 Å) higher, though it can misrank them. The relaxation kept any symmetry that the pair has, which may be all that stops its atoms from going back.", "The remaining notes are on the crystal's structure and ground state.", "The crystal lies 11 meV per atom above another structure of this formula, one from the Materials Project in space group I-42d."]}, "run_times": {"this_property": ["The learned potential PET-OMat, relaxations of a supercell with an antisite pair (72 atoms, 6 defect positions): 2.6 min on 16 vCPUs (AMD EPYC).", "r²SCAN+rVV10 relaxation in a fixed cell, 7 runs (72 atoms, 4 k-points): from 73 s (8 steps) to 4.4 min (26 steps) on 16 vCPUs (AMD EPYC), summing to 18 min.", "r²SCAN+rVV10 single point, 13 runs (72 atoms): from 53 s (4 k-points, spin-polarised) to 99 s (12 k-points) on 16 vCPUs (AMD EPYC), summing to 14 min.", "r²SCAN+rVV10 single point, 2 runs (18 atoms): 13 s (16 k-points) and 36 s (48 k-points) on 4 vCPUs (AMD EPYC).", "Together these used 9.3 vCPU-hours.", "Its runs, timed or not, include those on the perfect crystal."]}}